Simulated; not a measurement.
{"formula": "SrCuP", "space_group": "P6_3/mmc", "property": "surface energy and work function", "of": {"face": "(1 0 -1 1)", "termination": "half a plane of Sr, with Cu at 0.27 Å beneath it as cut"}, "method": {"name": "r²SCAN on a slab", "program": "dft", "known_error": "In our r²SCAN tests, work functions were 0.2 eV too low on average and up to 0.7 (37 faces of 16 crystals), and five elements' mean surface energies within 21% of measurement; compounds' are untested."}, "notes": ["The surface stress is rough: in our test on one face of a metal, it went from 0.8 to 1.9 N/m with the mesh and the thickness.", "The cut leaves half of one plane on each side, and a face that ends in a whole plane can have very different values.", "The cut breaks 18.5 Sr–Cu (3.18 Å), 13.2 Sr–P (3.18 Å) and 5.3 Cu–P (2.37 Å) bonds per nm², for the two new faces together.", "The slab is bare and stoichiometric. A learned potential (PET-OMat) chose its cut and starting positions, from which r²SCAN relaxed it. A reconstruction may have been missed, and no other thickness was tried."], "caution": "Some of these results are doubtful; see the notes after them.", "values": {"surface_energy_J_per_m2": 0.91, "work_function_eV": null, "tensile_surface_stress_averaged_over_directions_N_per_m": 0.1, "outer_atoms_move_out_from_slab_middle_A": {"Sr": -0.27}}, "structure": {"cell": {"a": 4.103, "c": 8.514}, "sites": [["Sr", "2a", 0, 0, 0], ["Cu", "2c", "1/3", "2/3", 0.25], ["P", "2d", "1/3", "2/3", 0.75]], "relaxed_in": "r²SCAN", "starting_structure": "a calculated one from the Materials Project", "slab": {"atoms": 60, "thickness_A": 16.4, "surface_cell": {"a": 8.21, "b": 9.45, "gamma": 77.5}}}, "ground_state": {"method": "r²SCAN", "program": "dft", "energy_above_hull_meV_per_atom": 0, "magnetic_order": "none"}, "notes_on_the_results": {"notes": ["Those differ slightly, which adds to the error of any difference between the runs, and can by itself fail a check.", "The crystal has next to no gap, but the slab has one of 0.32 eV, and its Fermi level is taken at the middle of that. So its levels are unreliable, and aren't given as values.", "Another cut of this face gives 1.09 J/m², as the mean of its two sides.", "The remaining notes are on the crystal's structure and ground state.", "The ground state's bands, in r²SCAN, touch or overlap only slightly, and that functional can close a real gap."]}, "run_times": {"this_property": ["The learned potential PET-OMat, first guess at the structure, which DFT may not use (6 atoms): 7 s on 4 vCPUs (AMD EPYC).", "The learned potential PET-OMat, screening and relaxations of candidate slabs, 3 runs (at most 112 atoms): from 19 s (1 face) to 3.0 min (13 faces) on 16 vCPUs, summing to 4.4 min.", "r²SCAN relaxation in a fixed cell, 4 runs (cell with vacuum): from 50 s (30 atoms, 36 k-points, 5 steps) to 5.3 min (60 atoms, 20 k-points, 6 steps) on 16 vCPUs (Intel Xeon), summing to 9.2 min.", "r²SCAN single point, 5 runs: from 25 s (12 atoms, 896 k-points) to 2.4 min (30 atoms, 84 k-points, cell with vacuum) on 16 vCPUs, summing to 6.7 min.", "r²SCAN single point, 2 runs (6 atoms, 1,680 k-points): 50 to 65 s each on 4 vCPUs.", "r²SCAN single point with band energies, 2 runs (cell with vacuum): 1.9 min (60 atoms, 42 k-points, bands at 17 k-points) and 2.2 min (30 atoms, 70 k-points, bands at 21 k-points) on 16 vCPUs.", "r²SCAN single point (24 atoms, 112 k-points, cell with vacuum): 86 s on 16 vCPUs (Intel Xeon).", "Together these used 7.0 vCPU-hours.", "These runs were for 4 cuts of its faces together."]}}